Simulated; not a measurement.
{"formula": "Li4MgPt2Al", "space_group": "P-4m2", "property": "electric field gradients and quadrupole couplings", "method": {"name": "r²SCAN", "program": "dft", "known_error": "These runs use's own PAW data, which differ from the ground state's."}, "notes": ["The gradients are for atoms at rest. Vzz is the tensor's principal value of largest size. A coupling is the size of eQVzz/h, for the isotope's tabulated quadrupole moment Q (Stone, IAEA, INDC(NDS)-0833, 2021). A site's number counts its element's sites in the structure's order.", "Spin–orbit coupling is left out, which can move the gradients at and beside Pt. In our tests it moved some heavy elements' by next to nothing, and Bi's in Bi₂Se₃ by over half.", "We haven't compared a gradient at Pt with measurement, so the known error doesn't cover it."], "caution": "Some of these results are doubtful; see the notes after them.", "structure": {"cell": {"a": 4.305, "c": 6.212}, "sites": [["Li", "1a", 0, 0, 0], ["Li", "1c", 0.5, 0.5, 0.5], ["Li", "2g", 0, 0.5, 0.2604], ["Mg", "1b", 0.5, 0.5, 0], ["Pt", "2g", 0, 0.5, 0.7276], ["Al", "1d", 0, 0, 0.5]], "relaxed_in": "r²SCAN", "starting_structure": "a calculated one from the Open Quantum Materials Database"}, "values": {"sites": {"Li1": {"Vzz_1e21_V_per_m2": -0.02}, "Li2": {"Vzz_1e21_V_per_m2": 0.03}, "Li3": {"Vzz_1e21_V_per_m2": -0.03}, "Mg": {"Vzz_1e21_V_per_m2": -0.06, "asymmetry": 0.0, "isotope": "25Mg", "quadrupole_coupling_size_MHz": 0.295, "highest_NQR_line_MHz": 0.089}, "Pt": {"Vzz_1e21_V_per_m2": 6.66, "asymmetry": 0.73, "Vzz_axis": "at right angles to c"}, "Al": {"Vzz_1e21_V_per_m2": 0.23, "asymmetry": 0.0, "isotope": "27Al", "quadrupole_coupling_size_MHz": 0.803, "highest_NQR_line_MHz": 0.241}}}, "ground_state": {"method": "r²SCAN", "program": "dft", "energy_above_hull_meV_per_atom": 1, "magnetic_order": "none"}, "notes_on_the_results": {"notes": ["By Löwdin's projections in the DFT code, Pt's d orbitals hold 9.37 electrons, and dxy + dx²−y² − (dxz + dyz)/2 − dz² is −0.08, with z along the axis of Vzz. These counts move charge from anions to cations, so they compare only between sites with like neighbours, and to about 0.03 electron. A positive imbalance makes Vzz more positive, but uneven p orbitals, which aren't counted, often outweigh it.", "The gradient at Pt is what is left of large parts that cancel.", "At Li1, Li2, Li3, Mg and Al, a coarser mesh of k-points may change the gradient by up to a quarter, or by 0.04 × 10²¹ V/m² where it is small.", "At Li1 the asymmetry comes out as 0.00, and 7Li's coupling and highest NQR line as 0.022 and 0.011 MHz. Only Vzz is given as a value, and it shows only that the gradient is near zero, since in a metal so small a one may be mostly the k-mesh's noise.", "At Li2 the asymmetry comes out as 0.00, and 7Li's coupling and highest NQR line as 0.025 and 0.013 MHz. Only Vzz is given as a value, and it shows only that the gradient is near zero, since in a metal so small a one may be mostly the k-mesh's noise.", "At Li3 the asymmetry comes out as 0.38, and 7Li's coupling and highest NQR line as 0.025 and 0.013 MHz. Only Vzz is given as a value, and it shows only that the gradient is near zero, since in a metal so small a one may be mostly the k-mesh's noise."]}, "run_times": {"this_property": ["r²SCAN single point with electric field gradients (8 atoms, 3,528 k-points): 45 s on 4 vCPUs (Intel Xeon).", "r²SCAN single point with electric field gradients on a coarser k-mesh as a check (8 atoms, 1,620 k-points): 17 s on 4 vCPUs (Intel Xeon).", "r²SCAN single point (8 atoms, 768 k-points): 21 s on 4 vCPUs (Intel Xeon).", "Together these used 5.5 vCPU-minutes."]}}